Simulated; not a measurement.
{"conductor": "Ag (fcc)", "space_group": "Fm-3m (225)", "shape": "a free-standing (111) film", "atoms_in_the_bare_cut's_repeat": "Ag2", "nominal_thickness_nm_at_r²SCAN's_lattice": 0.47, "series": ["The (111) films of Ag (fcc)"], "about": "The ballistic conductance counts the channels that are open along the current, with the atoms at rest. It's the most that this perfect periodic structure could pass, with ideal contacts, and isn't a resistivity: a real line conducts far less once it's longer than a mean free path, and roughness can scatter its surface's states most.", "method": "Plane-wave PAW DFT in VASP, in r²SCAN, PBEsol, RPBE and PBEsol+SOC, at 450 eV, with the datasets Ag, about 15 Å of vacuum and no dipole correction. The structure is r²SCAN's, and in PBEsol and RPBE it's scaled evenly to that method's own bulk volume, without being relaxed again. PBEsol+SOC adds spin–orbit coupling to PBEsol's converged potential, without further self-consistency. The self-consistent run, which gives the work function, has a Gaussian smearing of 0.06 eV, and k-points that span 160 Å or more. In its fixed potential we took the bands and their slopes at 282 k-points in r²SCAN, on a mesh that is 2 times as fine near the Fermi level. Our own script then continued each level linearly across its cell of that mesh, found the chemical potential at 300 K, and averaged the number of open channels over the electrons' energies. The bulk's values are calculated likewise, along the same direction. The nominal thickness is that of a layer that holds the conductor's atoms at the bulk's mean volume for an atom. The excess energy is at 0 K, over as much of the bulk crystal as its atoms make. 1 fΩ m² is 10⁻¹⁵ Ω m², and one quantum is 77.5 µS.", "structure_found_by": "It's a flat cut through the crystal. It keeps r²SCAN's bulk lattice along its plane, in the shortest repeat. PBEsol relaxed all its atoms, both as cut and from a shaken start with no symmetry. The shaken one ended no lower, to within 3 meV, so r²SCAN then relaxed the other. Longer repeats and other packings weren't searched, so it needn't be the lowest form, and a real film might reconstruct or break up. r²SCAN's relaxation has 0.1 eV of smearing, and k-points that span 40 Å or more. With those it also tried a start with parallel moments and one with mixed signs. No moment of 0.1 μB stayed that lowers the cell by 3 meV, so the final runs start with no spin.", "tests": "Our sums gave free electrons' exact conductance within 1% in one, two and three dimensions, but they can miscount at a node or a small gap, usually upwards, unless the mesh there is very fine. Several metals' bulk conductances are within about 1% of those that a second code, our DFT code, gave by another method, and CoSi's and CuAl2's within 3%. A finer mesh moved most tested bulks' by at most about 1%. In seven films, of Cu, Ru, Mo, NiAl, MoP, CoSi and NbAs, a cutoff of 600 eV, 5 Å more vacuum, denser k-points or a finer mesh for the bands moved r²SCAN's conductance by at most 1.1%, its excess energy by 0.4% and its work function by 0.03 eV (0.7%). ", "lab_check": "The conductance hasn't been checked against measurements. The work functions missed our check, on 24 clean faces of ten elements, in films of 1.5 nm or more, against Derry, Kern and Worth's recommended values (as arXiv:1902.07811 quotes them). On average r²SCAN's were 0.28 eV (5.9%) off, PBEsol's 0.20 eV (4.2%) and RPBE's 0.41 eV (8.7%), mostly too low, where our mark was 5%. Their changes between faces were 38 to 43% off, against a mark of 35%, though about 89% had the right sign.", "results": {"r²SCAN": {"ballistic_conductance_along": {"[10-1]": {"in_quanta_of_2e2_over_h_per_nm_of_width": 5.95, "per_area_of_the_cross_section_per_fOhm_m2": 0.972, "the_bulk's_per_fOhm_m2": 0.907, "over_the_bulk's": 1.07, "quanta_with_the_chemical_potential_shifted_by_eV": {"-0.2": 5.6, "-0.1": 5.84, "+0.1": 6.03, "+0.2": 5.95}, "conductivity_over_the_bulk's_if_all_states_had_one_lifetime": 1.05}, "[1-21]": {"in_quanta_of_2e2_over_h_per_nm_of_width": 5.7, "per_area_of_the_cross_section_per_fOhm_m2": 0.931, "the_bulk's_per_fOhm_m2": 0.868, "over_the_bulk's": 1.07, "quanta_with_the_chemical_potential_shifted_by_eV": {"-0.2": 5.36, "-0.1": 5.59, "+0.1": 5.77, "+0.2": 5.69}, "conductivity_over_the_bulk's_if_all_states_had_one_lifetime": 1.05}}, "density_of_states_at_the_chemical_potential_per_eV_and_atom_of_the_conductor": 0.279, "the_bulk's_density_of_states": 0.258, "work_function_eV": 4.57, "excess_energy_eV_per_atom": 0.411, "excess_energy_per_nominal_surface_J_m2": 0.9}, "PBEsol": {"lengths_scaled_by": 0.9872, "ballistic_conductance_along": {"[10-1]": {"in_quanta_of_2e2_over_h_per_nm_of_width": 6.05, "per_area_of_the_cross_section_per_fOhm_m2": 1.0, "the_bulk's_per_fOhm_m2": 0.925, "over_the_bulk's": 1.08, "quanta_with_the_chemical_potential_shifted_by_eV": {"-0.2": 5.73, "-0.1": 5.94, "+0.1": 6.12, "+0.2": 6.01}, "conductivity_over_the_bulk's_if_all_states_had_one_lifetime": 1.05}, "[1-21]": {"in_quanta_of_2e2_over_h_per_nm_of_width": 5.74, "per_area_of_the_cross_section_per_fOhm_m2": 0.95, "the_bulk's_per_fOhm_m2": 0.886, "over_the_bulk's": 1.07, "quanta_with_the_chemical_potential_shifted_by_eV": {"-0.2": 5.43, "-0.1": 5.64, "+0.1": 5.8, "+0.2": 5.69}, "conductivity_over_the_bulk's_if_all_states_had_one_lifetime": 1.05}}, "density_of_states_at_the_chemical_potential_per_eV_and_atom_of_the_conductor": 0.29, "the_bulk's_density_of_states": 0.262, "work_function_eV": 4.72, "excess_energy_eV_per_atom": 0.442, "excess_energy_per_nominal_surface_J_m2": 0.99}, "RPBE": {"lengths_scaled_by": 1.0253, "ballistic_conductance_along": {"[10-1]": {"in_quanta_of_2e2_over_h_per_nm_of_width": 5.78, "per_area_of_the_cross_section_per_fOhm_m2": 0.922, "the_bulk's_per_fOhm_m2": 0.867, "over_the_bulk's": 1.06, "quanta_with_the_chemical_potential_shifted_by_eV": {"-0.2": 5.48, "-0.1": 5.67, "+0.1": 5.87, "+0.2": 5.8}, "conductivity_over_the_bulk's_if_all_states_had_one_lifetime": 1.04}, "[1-21]": {"in_quanta_of_2e2_over_h_per_nm_of_width": 5.57, "per_area_of_the_cross_section_per_fOhm_m2": 0.888, "the_bulk's_per_fOhm_m2": 0.829, "over_the_bulk's": 1.07, "quanta_with_the_chemical_potential_shifted_by_eV": {"-0.2": 5.28, "-0.1": 5.46, "+0.1": 5.64, "+0.2": 5.57}, "conductivity_over_the_bulk's_if_all_states_had_one_lifetime": 1.04}}, "density_of_states_at_the_chemical_potential_per_eV_and_atom_of_the_conductor": 0.304, "the_bulk's_density_of_states": 0.284, "work_function_eV": 4.4, "excess_energy_eV_per_atom": 0.258, "excess_energy_per_nominal_surface_J_m2": 0.54}, "PBEsol+SOC": {"lengths_scaled_by": 0.9872, "ballistic_conductance_along": {"[10-1]": {"in_quanta_of_2e2_over_h_per_nm_of_width": 6.05, "per_area_of_the_cross_section_per_fOhm_m2": 1.0, "the_bulk's_per_fOhm_m2": 0.925, "over_the_bulk's": 1.08, "quanta_with_the_chemical_potential_shifted_by_eV": {"-0.2": 5.73, "-0.1": 5.94, "+0.1": 6.12, "+0.2": 6.01}, "conductivity_over_the_bulk's_if_all_states_had_one_lifetime": 1.05}, "[1-21]": {"in_quanta_of_2e2_over_h_per_nm_of_width": 5.74, "per_area_of_the_cross_section_per_fOhm_m2": 0.95, "the_bulk's_per_fOhm_m2": 0.885, "over_the_bulk's": 1.07, "quanta_with_the_chemical_potential_shifted_by_eV": {"-0.2": 5.43, "-0.1": 5.64, "+0.1": 5.8, "+0.2": 5.68}, "conductivity_over_the_bulk's_if_all_states_had_one_lifetime": 1.05}}, "density_of_states_at_the_chemical_potential_per_eV_and_atom_of_the_conductor": 0.291, "the_bulk's_density_of_states": 0.263}}, "agreement_on_the_conductance_per_area": {"[10-1]": {"range_across_methods_as_percent_of_their_mean": 8, "it_is": "above the bulk's in every method"}, "[1-21]": {"range_across_methods_as_percent_of_their_mean": 7, "it_is": "above the bulk's in every method"}}, "inside_the_film": {"about": "In r²SCAN. The shares of the conductance along [10-1] weigh each state by its projections on the atoms' spheres, which favour d orbitals.", "layers": 2, "spacings_of_the_top_layers_in_the_bulk_and_here_A": [[2.37, 2.399]], "percent_of_the_conductance_by_layer_from_the_top": [["Ag", 50.0], ["Ag", 50.0]]}, "structure_in_r²SCAN": {"repeat_A": [[2.9027, 0.0, 0.0], [1.4514, 2.5138, 0.0]], "currents'_directions": {"[10-1]": [1.0, 0.0, 0.0], "[1-21]": [0.0, -1.0, 0.0]}, "atoms_A": [["Ag", 1.451, 0.838, 7.5], ["Ag", 0.0, 0.0, 9.9]]}, "run_times": ["r²SCAN relaxation of a bulk crystal, in VASP (1 atoms): 16 s on 16 vCPUs (Intel Xeon).", "r²SCAN bands of a bulk crystal, in VASP (1 atoms): 154 s on 16 vCPUs (AMD EPYC).", "PBEsol relaxation of a bulk crystal, in VASP, 2 runs (1 atoms): 5 to 8 s each on 16 vCPUs (Intel Xeon).", "PBEsol bands of a bulk crystal, in VASP (1 atoms): 69 s on 16 vCPUs (AMD EPYC).", "RPBE relaxation of a bulk crystal, in VASP, 2 runs (1 atoms): 6 to 12 s each on 16 vCPUs (Intel Xeon).", "RPBE bands of a bulk crystal, in VASP (1 atoms): 113 s on 16 vCPUs (Intel Xeon).", "PBEsol bands with spin–orbit coupling of a bulk crystal, in VASP (1 atoms): 325 s on 16 vCPUs (Intel Xeon).", "PBEsol relaxation of a film, in VASP, 2 runs (2 atoms): 9 to 48 s each on 16 vCPUs (AMD EPYC, Intel Xeon).", "r²SCAN relaxation of a film, in VASP (2 atoms): 38 s on 16 vCPUs (AMD EPYC).", "r²SCAN single point of a film, in VASP, 2 runs (2 atoms): 44 to 60 s each on 16 vCPUs (AMD EPYC, Intel Xeon).", "r²SCAN bands of a film, in VASP (2 atoms): 260 s on 16 vCPUs (AMD EPYC).", "r²SCAN single point of a bulk crystal, in VASP (1 atoms): 786 s on 16 vCPUs (AMD EPYC).", "PBEsol bands of a film, in VASP (2 atoms): 102 s on 16 vCPUs (AMD EPYC).", "PBEsol single point of a bulk crystal, in VASP (1 atoms): 251 s on 16 vCPUs (Intel Xeon).", "RPBE bands of a film, in VASP (2 atoms): 129 s on 16 vCPUs (Intel Xeon).", "RPBE single point of a bulk crystal, in VASP (1 atoms): 444 s on 16 vCPUs (AMD EPYC).", "PBEsol bands with spin–orbit coupling of a film, in VASP (2 atoms): 212 s on 16 vCPUs (Intel Xeon)."]}